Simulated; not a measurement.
{"formula": "SrCrP2O7", "space_group": "P2_1/c", "property": "a calculation that gave no result", "of": {"calculation": "the electrons' response", "settings": {"functional": "hse06"}}, "method": {"name": "the electrons' response in HSE06, for the crystal as relaxed in r²SCAN+U (U = 1 eV on Cr)", "program": "dft"}, "notes": ["The remaining notes are on the crystal's structure and ground state.", "In our tests on oxides, the gap in r²SCAN with a U missed measured ones by 0.5 eV on average, and was about as often too wide as too narrow.", "r²SCAN+U can choose the wrong magnetic order, or give one to a crystal that really has none."], "structure": {"cell": {"a": 5.441, "b": 8.302, "c": 13.639, "beta": 113.18}, "sites": [["Sr", "4e", 0.0081, 0.1574, 0.2215], ["Cr", "4e", 0.3206, 0.6448, 0.6108], ["P", "4e", 0.3285, 0.1973, 0.0141], ["P", "4e", 0.4072, 0.0389, 0.6612], ["O", "4e", 0.1244, 0.1815, 0.9013], ["O", "4e", 0.1842, 0.0616, 0.6995], ["O", "4e", 0.2577, 0.099, 0.0948], ["O", "4e", 0.3149, 0.1165, 0.5448], ["O", "4e", 0.3337, 0.6237, 0.7663], ["O", "4e", 0.3822, 0.6645, 0.472], ["O", "4e", 0.4748, 0.6351, 0.1498]], "relaxed_in": "r²SCAN+U (U = 1 eV on Cr)", "starting_structure": "a measured one from the Crystallography Open Database"}, "ground_state": {"method": "r²SCAN+U", "program": "dft", "energy_above_hull_meV_per_atom": 0, "magnetic_order": "antiferromagnetic"}, "notes_on_the_results": {"notes": ["It was stopped before it finished."]}, "run_times": {"this_calculation": ["HSE06 single point, unfinished (88 atoms, 9 k-points, spin-polarised): 5.0 h on 16 vCPUs (AMD EPYC)."]}}